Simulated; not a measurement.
{"material": "Zr(0001) on Li₂O(110) (antifluorite structure)", "family": "metal films on oxides and halides", "design": {"metal": "Zr(0001)", "substrate": "Li2O(110)"}, "interface": "Zr(0001) on Li₂O(110) (antifluorite structure)", "metal_structure": "hcp", "model": "A clean film on a clean face, at 0 K. It is strained to a common cell with at least six of its atoms to a layer, and never to a smaller one or a multiple of that, even where the two lattices match, so it usually meets the face at many different sites. The work of adhesion is the work to part them, or twice the metal's surface energy if that is less. The contact angle follows from it by the Young–Dupré equation.", "method": "r²SCAN+rVV10 with PAW at 450 eV, in the DFT code. The learned potential PET-MAD searched for the face's reconstruction and the film's placing, and DFT relaxed the lowest that it found, with the ceramic's lower half held and the film's outer layers rigid. There is no dipole correction. Each material's crystal and surface energy, and an insulator's band edges, were calculated once beforehand, and aren't among this design's timed runs.", "check_against_measurements": {"summary": "The work of adhesion was compared with published wetting, mostly read at second hand (Harding 1970, Ogino 1973, Li 1992, Gladkikh 2015, and others). Nearly all is of liquid drops, whose works were divided by 0.78, the median ratio of the liquids' measured tensions to the calculated surface energies. On 46 pairs, changes were 0.73 J/m² off, against 0.84 for predicting none, but changes of substrate alone were no better than predicting none, and Fe, Co and Ni on silica came out about 1 J/m² too low. So the least change is supported only for a change of metal. A single contact angle, fitted to all pairs, does better, at 0.60. Pairs that reacted in the laboratory were left out, though some are allowed here, such as Ti on MgO. The angle was not scored, and the height and the barrier are unchecked. Three pairs that were found later, on Y₂O₃ and BaTiO₃, were missed by 0.4 to 0.6 J/m², and leave those figures nearly as they are. Only 16 of the listed crystals were compared, so the rest are unchecked, as are films of Sb, Bi and compounds.", "properties": {"work of adhesion": {"bar": "missed, with an error in a change of 0.73 J/m² where at most 0.45 was allowed, and 73% of signs right where 80% were needed", "least_change_taken_as_resolved": "0.8 J/m²"}}, "failed": {"a work of adhesion's change between two substrates": "an error in a change of 0.68 J/m², against a bar of 0.45 and 0.60 for predicting no change"}}, "caution": "Some of these results are doubtful; see the notes after them.", "work_of_adhesion_J_per_m2": 1.78, "work_to_part_J_per_m2": 1.78, "work_to_part_before_sides_relax_J_per_m2": 2.59, "work_to_part_by_PET_MAD_J_per_m2": 1.62, "given_back_as_sides_relax_J_per_m2": {"film": 0.46, "ceramic": 0.35}, "contact_angle_degrees": 95, "metal_surface_energy_J_per_m2": 1.95, "ceramic_surface_energy_mean_of_both_faces_J_per_m2": 1.21, "first_layer_above_highest_ceramic_atom_angstrom": 2.29, "first_layer_to_nearest_ceramic_atom": {"Zr–Li": {"least_angstrom": 2.69, "mean_angstrom": 2.89, "film_atoms": 10, "film_atoms_near_the_least": 8, "near_means_within_angstrom": 0.35}, "Zr–O": {"least_angstrom": 2.16, "mean_angstrom": 2.85, "film_atoms": 10, "film_atoms_near_the_least": 6, "near_means_within_angstrom": 0.35}}, "in_the_top_angstrom_of_a_cell_of_the_bare_face": "2 Li and 1 O", "area_angstrom2": 88.3, "film_principal_strains": [-0.0024, -0.0226], "angle_as_laid_between_film_shortest_in_plane_bond_and_face_shortest_repeat_degrees": 25.2, "k_mesh": [5, 2, 1], "electron_barrier_with_HSE06_edges_eV": 2.43, "ceramic_HSE06_gap_on_its_mesh_eV": 6.67, "barrier_range_over_the_middle_atoms_eV": 0.33, "barrier_definition": "The bulk's HSE06 conduction edge, lined up on the electrostatic potential at the slab's middle atoms, less the slab's r²SCAN+rVV10 Fermi level. The range is the span of those atoms' line-ups. That span is between single sites of a thin, relaxed slab, and isn't the mean's error. In 173 test designs the innermost atoms alone moved the mean by at most about 0.25 eV.", "bulk_HSE06_and_r2SCAN_edges_seconds_on_16_CPUs": 6, "structure_relaxed_by_PET_MAD": {"cell_angstrom": [[3.226, 4.562, 0.0], [-12.903, 9.124, 0.0], [0.0, 0.0, 29.417]], "elements": ["Li", "Li", "Li", "Li", "Li", "Li", "Li", "Li", "Li", "Li", "Li", "Li", "O", "O", "O", "O", "O", "O", "Li", "Li", "Li", "Li", "Li", "Li", "O", "O", "O", "O", "O", "O", "Li", "Li", "Li", "Li", "Li", "Li", "Li", "Li", "Li", "Li", "Li", "Li", "Li", "Li", "Li", "Li", "Li", "Li", "O", "O", "O", "O", "O", "O", "Li", "Li", "Li", "Li", "Li", "Li", "Li", "Li", "Li", "Li", "Li", "Li", "O", "O", "O", "O", "O", "O", "Li", "Li", "Li", "Li", "Li", "Li", "Li", "Li", "Li", "Li", "Li", "Li", "O", "O", "O", "O", "O", "O", "Li", "Li", "Li", "Li", "Li", "Li", "O", "O", "O", "O", "O", "O", "Li", "Li", "Li", "Li", "Li", "Li", "Zr", "Zr", "Zr", "Zr", "Zr", "Zr", "Zr", "Zr", "Zr", "Zr", "Zr", "Zr", "Zr", "Zr", "Zr", "Zr", "Zr", "Zr", "Zr", "Zr", "Zr", "Zr", "Zr", "Zr", "Zr", "Zr", "Zr", "Zr", "Zr", "Zr", "Zr", "Zr", "Zr", "Zr", "Zr", "Zr", "Zr", "Zr", "Zr", "Zr"], "positions_angstrom": [[-8.064, 10.15, 5.5], [-4.838, 5.588, 5.5], [-4.838, 10.15, 5.5], [-1.612, 5.588, 5.5], [-11.29, 10.15, 5.5], [1.613, 5.588, 5.5], [-11.29, 8.092, 5.501], [-4.839, 8.092, 5.501], [-8.065, 8.092, 5.501], [-4.839, 3.53, 5.501], [1.613, 3.53, 5.501], [-1.613, 3.53, 5.501], [-9.676, 9.121, 5.582], [-3.225, 9.121, 5.582], [-6.45, 9.121, 5.582], [-3.225, 4.559, 5.582], [-9.676, 13.683, 5.582], [0.001, 4.559, 5.582], [-9.678, 12.541, 7.095], [-6.452, 7.979, 7.095], [-9.678, 7.979, 7.095], [-3.227, 7.979, 7.095], [-0.001, 3.417, 7.095], [-3.227, 3.417, 7.095], [-8.064, 11.403, 7.055], [-4.839, 6.841, 7.055], [-8.064, 6.841, 7.055], [-1.613, 6.841, 7.055], [-11.29, 11.403, 7.055], [-1.613, 2.279, 7.055], [-9.677, 10.264, 7.096], [-6.451, 5.702, 7.096], [-6.451, 10.264, 7.096], [-3.225, 5.702, 7.096], [0.0, 1.14, 7.096], [0.0, 5.702, 7.096], [-8.064, 10.264, 8.714], [-4.839, 5.702, 8.714], [-8.064, 5.702, 8.714], [-1.613, 5.702, 8.714], [-11.29, 10.264, 8.714], [-1.613, 1.14, 8.714], [-11.29, 7.983, 8.714], [-4.839, 7.983, 8.714], [-8.064, 7.983, 8.714], [-4.839, 3.421, 8.714], [1.613, 3.421, 8.714], [-1.613, 3.421, 8.714], [-9.677, 9.124, 8.714], [-6.452, 4.562, 8.714], [-6.452, 9.124, 8.714], [-3.226, 4.562, 8.714], [0.0, 0.0, 8.714], [0.0, 4.562, 8.714], [-9.669, 12.559, 10.322], [-6.428, 7.985, 10.287], [-9.677, 7.996, 10.288], [-3.246, 7.976, 10.296], [-0.009, 3.414, 10.339], [-3.229, 3.403, 10.308], [-9.679, 10.283, 10.304], [-6.478, 5.703, 10.282], [-6.425, 10.275, 10.287], [-3.223, 5.693, 10.29], [0.008, 1.148, 10.339], [-0.007, 5.688, 10.326], [-8.046, 11.435, 10.348], [-4.845, 6.848, 10.349], [-8.055, 6.833, 10.346], [-1.628, 6.809, 10.356], [1.625, 2.281, 10.381], [-1.625, 2.278, 10.383], [-8.008, 10.286, 11.825], [-4.879, 5.656, 11.799], [-8.051, 5.66, 11.959], [-1.664, 5.619, 11.966], [-11.252, 10.254, 11.998], [-1.619, 1.128, 11.949], [-11.238, 8.058, 11.953], [-4.852, 8.016, 11.96], [-8.032, 8.01, 11.813], [-4.882, 3.383, 11.859], [1.631, 3.426, 11.945], [-1.665, 3.421, 11.994], [-9.574, 9.151, 11.971], [-6.424, 4.55, 11.977], [-6.478, 9.126, 11.969], [-3.324, 4.531, 11.986], [-12.906, 9.159, 12.035], [0.005, 4.52, 12.032], [-9.671, 12.597, 13.599], [-6.594, 7.979, 13.57], [-9.451, 7.992, 13.529], [-3.15, 7.976, 13.578], [0.029, 3.381, 13.646], [-3.463, 3.397, 13.592], [-7.937, 11.624, 13.56], [-4.884, 7.042, 13.603], [-8.029, 6.646, 13.599], [-1.739, 6.626, 13.585], [1.752, 2.177, 13.6], [-1.726, 2.362, 13.606], [-9.406, 10.316, 13.521], [-6.316, 5.72, 13.568], [-6.534, 10.282, 13.554], [-3.476, 5.716, 13.51], [-0.052, 1.169, 13.697], [0.0, 5.674, 13.591], [-4.545, 13.711, 16.414], [-4.82, 10.732, 15.724], [-7.624, 15.579, 15.692], [-7.796, 12.006, 15.705], [-9.415, 18.005, 16.513], [-9.826, 13.959, 16.623], [-11.59, 19.813, 15.692], [-11.601, 16.288, 15.721], [-14.554, 21.161, 15.724], [-14.868, 18.178, 16.437], [-6.474, 10.847, 18.633], [-3.58, 11.999, 18.607], [-9.146, 12.277, 18.766], [-6.57, 13.888, 18.584], [-11.694, 14.585, 18.921], [-8.841, 15.94, 18.762], [-14.178, 16.304, 18.699], [-11.474, 17.789, 18.689], [-17.002, 18.135, 18.641], [-13.815, 19.689, 18.68], [-4.384, 13.901, 21.348], [-4.707, 10.707, 21.348], [-6.965, 15.725, 21.348], [-7.287, 12.532, 21.348], [-9.545, 17.55, 21.348], [-9.868, 14.357, 21.348], [-12.126, 19.375, 21.348], [-12.448, 16.182, 21.348], [-14.706, 21.2, 21.348], [-15.029, 18.006, 21.348], [-6.535, 10.86, 23.917], [-3.631, 12.228, 23.917], [-9.115, 12.684, 23.917], [-6.212, 14.053, 23.917], [-11.696, 14.509, 23.917], [-8.793, 15.878, 23.917], [-14.276, 16.334, 23.917], [-11.373, 17.702, 23.917], [-16.857, 18.158, 23.917], [-13.954, 19.527, 23.917]]}, "structure_relaxed_by_DFT": {"cell_angstrom": [[3.226, 4.562, 0.0], [-12.903, 9.124, 0.0], [0.0, 0.0, 29.417]], "elements": ["Li", "Li", "Li", "Li", "Li", "Li", "Li", "Li", "Li", "Li", "Li", "Li", "O", "O", "O", "O", "O", "O", "Li", "Li", "Li", "Li", "Li", "Li", "O", "O", "O", "O", "O", "O", "Li", "Li", "Li", "Li", "Li", "Li", "Li", "Li", "Li", "Li", "Li", "Li", "Li", "Li", "Li", "Li", "Li", "Li", "O", "O", "O", "O", "O", "O", "Li", "Li", "Li", "Li", "Li", "Li", "Li", "Li", "Li", "Li", "Li", "Li", "O", "O", "O", "O", "O", "O", "Li", "Li", "Li", "Li", "Li", "Li", "Li", "Li", "Li", "Li", "Li", "Li", "O", "O", "O", "O", "O", "O", "Li", "Li", "Li", "Li", "Li", "Li", "O", "O", "O", "O", "O", "O", "Li", "Li", "Li", "Li", "Li", "Li", "Zr", "Zr", "Zr", "Zr", "Zr", "Zr", "Zr", "Zr", "Zr", "Zr", "Zr", "Zr", "Zr", "Zr", "Zr", "Zr", "Zr", "Zr", "Zr", "Zr", "Zr", "Zr", "Zr", "Zr", "Zr", "Zr", "Zr", "Zr", "Zr", "Zr", "Zr", "Zr", "Zr", "Zr", "Zr", "Zr", "Zr", "Zr", "Zr", "Zr"], "positions_angstrom": [[-8.064, 10.15, 5.5], [-4.838, 5.588, 5.5], [-4.838, 10.15, 5.5], [-1.612, 5.588, 5.5], [-11.29, 10.15, 5.5], [1.613, 5.588, 5.5], [-11.29, 8.092, 5.501], [-4.839, 8.092, 5.501], [-8.065, 8.092, 5.501], [-4.839, 3.53, 5.501], [1.613, 3.53, 5.501], [-1.613, 3.53, 5.501], [-9.676, 9.121, 5.582], [-3.225, 9.121, 5.582], [-6.45, 9.121, 5.582], [-3.225, 4.559, 5.582], [-9.676, 13.683, 5.582], [0.001, 4.559, 5.582], [-9.678, 12.541, 7.095], [-6.452, 7.979, 7.095], [-9.678, 7.979, 7.095], [-3.227, 7.979, 7.095], [-0.001, 3.417, 7.095], [-3.227, 3.417, 7.095], [-8.064, 11.403, 7.055], [-4.839, 6.841, 7.055], [-8.064, 6.841, 7.055], [-1.613, 6.841, 7.055], [-11.29, 11.403, 7.055], [-1.613, 2.279, 7.055], [-9.677, 10.264, 7.096], [-6.451, 5.702, 7.096], [-6.451, 10.264, 7.096], [-3.225, 5.702, 7.096], [0.0, 1.14, 7.096], [0.0, 5.702, 7.096], [-8.064, 10.264, 8.714], [-4.839, 5.702, 8.714], [-8.064, 5.702, 8.714], [-1.613, 5.702, 8.714], [-11.29, 10.264, 8.714], [-1.613, 1.14, 8.714], [-11.29, 7.983, 8.714], [-4.839, 7.983, 8.714], [-8.064, 7.983, 8.714], [-4.839, 3.421, 8.714], [1.613, 3.421, 8.714], [-1.613, 3.421, 8.714], [-9.677, 9.124, 8.714], [-6.452, 4.562, 8.714], [-6.452, 9.124, 8.714], [-3.226, 4.562, 8.714], [0.0, 0.0, 8.714], [0.0, 4.562, 8.714], [-9.672, 12.564, 10.339], [-6.437, 7.987, 10.305], [-9.671, 7.998, 10.306], [-3.254, 7.976, 10.305], [-0.008, 3.413, 10.352], [-3.232, 3.402, 10.32], [-9.681, 10.282, 10.322], [-6.478, 5.7, 10.3], [-6.427, 10.27, 10.304], [-3.234, 5.687, 10.302], [0.007, 1.149, 10.351], [-0.005, 5.682, 10.34], [-8.047, 11.435, 10.322], [-4.851, 6.85, 10.319], [-8.059, 6.833, 10.322], [-1.634, 6.81, 10.322], [1.623, 2.282, 10.349], [-1.626, 2.28, 10.349], [-8.01, 10.3, 11.846], [-4.883, 5.684, 11.828], [-8.053, 5.655, 11.976], [-1.672, 5.615, 11.954], [-11.261, 10.253, 12.013], [-1.623, 1.143, 11.965], [-11.237, 8.062, 11.958], [-4.859, 8.022, 11.972], [-8.037, 7.981, 11.854], [-4.905, 3.371, 11.858], [1.629, 3.418, 11.962], [-1.659, 3.431, 12.003], [-9.581, 9.148, 11.94], [-6.432, 4.555, 11.932], [-6.482, 9.127, 11.934], [-3.334, 4.53, 11.932], [-12.909, 9.164, 11.987], [0.002, 4.524, 11.984], [-9.662, 12.612, 13.571], [-6.591, 7.978, 13.582], [-9.469, 7.998, 13.55], [-3.162, 7.968, 13.567], [0.048, 3.374, 13.659], [-3.494, 3.375, 13.527], [-7.954, 11.603, 13.527], [-4.878, 7.02, 13.569], [-8.04, 6.67, 13.568], [-1.751, 6.636, 13.522], [1.75, 2.2, 13.565], [-1.754, 2.375, 13.566], [-9.419, 10.315, 13.513], [-6.315, 5.719, 13.579], [-6.541, 10.279, 13.555], [-3.469, 5.687, 13.513], [-0.064, 1.197, 13.71], [-0.012, 5.654, 13.57], [-4.538, 13.729, 16.384], [-4.83, 10.756, 15.719], [-7.584, 15.634, 15.691], [-7.851, 11.966, 15.71], [-9.464, 17.967, 16.484], [-9.844, 14.063, 16.583], [-11.562, 19.899, 15.666], [-11.714, 16.33, 15.69], [-14.555, 21.156, 15.73], [-14.868, 18.172, 16.364], [-6.447, 10.858, 18.604], [-3.564, 11.998, 18.575], [-9.11, 12.272, 18.712], [-6.556, 13.872, 18.556], [-11.709, 14.626, 18.847], [-8.78, 15.958, 18.733], [-14.18, 16.294, 18.645], [-11.482, 17.774, 18.656], [-16.997, 18.137, 18.598], [-13.782, 19.711, 18.609], [-4.359, 13.903, 21.311], [-4.682, 10.71, 21.311], [-6.94, 15.728, 21.311], [-7.262, 12.535, 21.311], [-9.52, 17.553, 21.311], [-9.843, 14.36, 21.311], [-12.101, 19.378, 21.311], [-12.423, 16.184, 21.311], [-14.681, 21.202, 21.311], [-15.004, 18.009, 21.311], [-6.51, 10.862, 23.88], [-3.606, 12.231, 23.88], [-9.09, 12.687, 23.88], [-6.187, 14.056, 23.88], [-11.671, 14.512, 23.88], [-8.768, 15.88, 23.88], [-14.251, 16.336, 23.88], [-11.348, 17.705, 23.88], [-16.832, 18.161, 23.88], [-13.929, 19.53, 23.88]]}, "notes_on_the_results": {"warnings": ["The first layer's atoms have moved sideways against one another by 0.5 Å in rms, so that layer has turned or rearranged under the rest of the film, and the results are for that structure. In PET-MAD this placing takes 1.62 J/m² to part, against a median of 1.62 for all 16."]}, "run_times": ["search of a film's placings with PET-MAD (148 atoms): 197 s on 16 vCPUs (AMD EPYC).", "r²SCAN+rVV10 relaxation of a slab, 5 runs (40 to 148 atoms): 62 to 490 s each on 16 vCPUs (AMD EPYC, Intel Xeon).", "r²SCAN+rVV10 levels of a slab (148 atoms): 103 s on 16 vCPUs (Intel Xeon)."]}